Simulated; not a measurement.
{"formula": "Cu8In3Sn", "space_group": "R3m", "property": "plasma frequency and Fermi velocity", "method": {"name": "r²SCAN", "program": "The DFT code and BoltzTraP2 26.3.1", "known_error": "In our tests on 28 metals, its plasma frequencies missed the measured ones by 13% in the median and were mostly too high, most of all in the magnets Fe and FeSn, at 1.7 and 2.6 times the measured."}, "notes": ["BoltzTraP2 interpolated the bands from 826 irreducible k-points. The sums over the Fermi surface are at 300 K, without spin–orbit coupling. The plasma frequency is Drude's, unscreened. All electrons are taken to have one mean free path λ, which isn't calculated. Correlations that make electrons heavier are left out.", "The remaining notes are on the crystal's structure and ground state.", "r²SCAN puts grey tin, the reference for Sn, about 0.1 eV per atom too far below white tin, the metal (against the real difference in Mehl et al., arXiv:2010.07168). So a metal's formation energy can be about 0.1 eV too high for each Sn atom, as our fit to measured intermetallics also finds, with a wide scatter. That changes its energy above the hull only where elemental Sn is a competing phase."], "structure": {"cell": {"a": 5.007, "c": 24.495}, "sites": [["Cu", "3a", 0, 0, 0], ["Cu", "3a", 0, 0, 0.5], ["Cu", "9b", 0.1666, 0.8334, 0.0833], ["Cu", "9b", 0.1665, 0.8335, 0.5831], ["In", "3a", 0, 0, 0.1857], ["In", "3a", 0, 0, 0.6892], ["In", "3a", 0, 0, 0.8132], ["Sn", "3a", 0, 0, 0.3118]], "relaxed_in": "r²SCAN", "starting_structure": "a calculated one from the Alexandria database"}, "values": {"plasma_frequency_eV": 5.59, "rms_fermi_velocity_1e5_m_per_s": 9.59, "resistivity_times_mean_free_path_1e-16_ohm_m2": 16.2}, "ground_state": {"method": "r²SCAN", "program": "dft", "energy_above_hull_meV_per_atom": 26, "magnetic_order": "none"}, "notes_on_the_results": {"notes": ["On their own k-mesh, these sums have 0.19 states per eV and atom at the Fermi level.", "The resistivity times λ is 16.2 × 10⁻¹⁶ Ω m² in the ab plane and 16.1 along c, with a harmonic mean of 16.2."]}, "run_times": {"this_property": ["r²SCAN single point with band energies (12 atoms, 256 k-points, bands at 58 k-points): 37 s on 4 vCPUs (AMD EPYC).", "r²SCAN single point with band energies, 6 runs (12 atoms, 256 k-points): from 15 s (bands at 132 k-points) to 65 s (bands at 826 k-points) on 16 vCPUs (AMD EPYC), summing to 3.8 min.", "BoltzTraP2, band interpolation and Boltzmann transport, 4 runs (12 atoms, 5 bands): from 16 s (290 irreducible k-points) to 21 s (826 irreducible k-points) on 4 vCPUs (AMD EPYC), summing to 78 s.", "Together these used 68 vCPU-minutes."]}}